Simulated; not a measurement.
{"material": "amorphous Ge₅Se₆₃S₃₂", "nominal_atomic_percent": {"Ge": 5.0, "S": 32.0, "Se": 63.0}, "how_its_cells_were_made": "A learned potential (a NEP) cooled 6 melts of about 100 atoms (starting temperature 1200 K) at 0.7 K/ps, under 0.3 GPa, and another, PET-MAD, annealed them. VASP, in r²SCAN+rVV10 without spin, then relaxed each glass's atoms and volume at 0 K. The melts were cooled under a load, which was chosen to bring six trial glasses near their measured densities. So fast a quench leaves more disorder than a real glass has, and the composition may really crystallise or unmix.", "cell": "Number 2 of 6. One cell's values scatter about the glass's.", "atoms_in_the_cell": {"Ge": 5, "S": 32, "Se": 63}, "structure": {"method": "A learned potential's quench, last relaxed in r²SCAN+rVV10 by our DFT code.", "cubic_cell_side_angstrom": 14.447, "positions_angstrom": {"Ge": [[1.88, 3.02, 3.11], [7.09, 5.1, 7.18], [0.51, 1.5, 10.46], [10.3, 5.06, 2.15], [0.62, 14.38, 2.18]], "S": [[14.29, 4.03, 3.11], [6.02, 13.8, 10.02], [7.24, 9.36, 12.22], [5.09, 1.75, 6.41], [11.78, 6.22, 3.37], [11.91, 1.11, 11.66], [8.53, 9.43, 2.95], [8.27, 6.02, 2.15], [6.47, 2.2, 2.77], [11.38, 9.35, 7.72], [13.89, 11.07, 12.07], [11.5, 7.62, 8.78], [1.47, 12.91, 3.7], [0.57, 9.86, 13.28], [9.97, 13.62, 3.09], [12.97, 2.67, 5.89], [13.67, 14.45, 11.55], [8.47, 12.47, 3.81], [5.96, 12.39, 11.4], [6.28, 5.68, 5.17], [2.73, 1.25, 10.82], [10.11, 0.61, 6.32], [5.64, 6.58, 14.15], [13.81, 11.62, 1.48], [11.35, 1.38, 13.61], [7.95, 3.11, 3.84], [10.65, 5.39, 14.39], [2.97, 12.79, 12.49], [3.05, 10.38, 9.17], [0.1, 13.17, 0.35], [2.06, 1.49, 1.49], [5.61, 3.01, 9.77]], "Se": [[1.59, 8.43, 11.93], [13.1, 2.64, 1.86], [3.72, 4.53, 2.91], [12.77, 4.81, 6.55], [1.52, 5.65, 0.52], [3.78, 0.66, 4.94], [9.87, 9.14, 4.69], [9.69, 10.42, 8.83], [8.96, 7.98, 1.37], [10.51, 12.56, 9.12], [14.11, 6.48, 13.79], [6.53, 0.12, 6.75], [10.97, 5.72, 5.39], [12.32, 11.99, 5.17], [9.49, 13.19, 7.0], [10.48, 12.77, 1.05], [5.86, 11.91, 0.16], [8.67, 3.25, 7.07], [5.83, 9.06, 6.41], [9.97, 2.82, 2.87], [1.63, 4.84, 10.38], [4.29, 10.42, 5.26], [5.3, 3.49, 1.42], [7.01, 3.36, 11.44], [4.42, 5.75, 12.51], [11.72, 10.79, 12.49], [9.7, 14.36, 13.99], [5.42, 12.93, 7.98], [6.43, 13.91, 1.19], [11.48, 8.43, 12.34], [7.99, 11.27, 11.44], [12.58, 4.64, 13.67], [0.41, 7.36, 7.93], [12.84, 7.87, 10.53], [1.81, 1.85, 5.2], [1.88, 5.55, 4.98], [12.78, 1.2, 7.53], [1.65, 12.12, 9.11], [12.02, 9.86, 4.07], [3.49, 8.44, 2.02], [14.1, 3.68, 10.91], [1.51, 5.25, 8.06], [6.49, 13.46, 3.49], [1.88, 8.64, 6.66], [6.39, 8.06, 10.65], [3.48, 12.03, 0.02], [1.22, 11.02, 2.52], [2.93, 0.58, 12.88], [14.01, 11.19, 8.64], [5.22, 4.89, 8.69], [8.24, 6.7, 10.09], [8.35, 7.05, 7.79], [0.6, 0.87, 8.19], [4.76, 8.58, 0.03], [4.72, 6.95, 6.11], [13.06, 0.67, 3.19], [4.74, 10.31, 2.98], [1.26, 7.72, 4.54], [3.43, 9.75, 11.26], [14.31, 11.83, 6.3], [9.9, 3.67, 9.03], [8.92, 2.26, 10.61], [2.84, 4.33, 13.56]]}}, "density": {"method": "The volume that VASP's r²SCAN+rVV10 gave after the learned potential's quench.", "known_error": "It was about 4% under the measured density in 32 chalcogenide glasses and films.", "g_per_cm3": 3.5}, "thermal_conductivity": {"method": "Calculated by the harmonic theory of Allen and Feldman, in r²SCAN+rVV10 without spin, by our plane-wave PAW DFT code. That relaxed the cell's atoms again at its volume, to 0.003 eV/Å, and found its force constants by perturbation theory, at 300 eV and Γ. They were interpolated to 4×4×4 wavevectors. The long-ranged forces of the Born charges are left out in this cell, where the filled and empty levels at that k-point, which may be a defect's, lie within 0.5 eV, and the levels there are smeared by 0.05 eV. A mode's diffusivity sums its couplings to the others by the heat flux, and we gave that sum's delta function a Gaussian's standard deviation of 0.42 meV, which is four spacings of the lower half of the modes. The modes have Bose–Einstein statistics, and the structure is frozen at every temperature. Anharmonicity, the long free paths of sound waves, any electrons' heat and a film's interfaces are left out.", "known_error": "It usually reads low, and it failed its check on changes. For about 35 chalcogenide glasses and films at room temperature, it gave a median of about 0.75 of the measured value, and 0.6 to 1.15 for eight in ten. Most bulk selenides read about 0.7, as did Ge₂Sb₂Te₅, the best-measured film, while one laboratory's films and two Te-rich glasses mostly read high. It followed the changes among bulk Ge–Ga–Se glasses, but among like tellurides it did worse than assuming none. Other temperatures are unchecked, and many such glasses soften or crystallise below 600 K.", "at_300_k_w_per_m_k": 0.118, "along_x_y_and_z_at_300_k_w_per_m_k": [0.112, 0.113, 0.13], "by_temperature_w_per_m_k": {"100 K": 0.111, "150 K": 0.115, "200 K": 0.117, "250 K": 0.118, "300 K": 0.118, "400 K": 0.119, "500 K": 0.119, "600 K": 0.119}}, "run_times": ["r²SCAN+rVV10 relaxation, perturbation theory and Allen–Feldman sums in our DFT code (100 atoms): 977 s on 16 vCPUs (AMD EPYC)."]}